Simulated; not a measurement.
{"formula": "NbRuGe", "space_group": "Ima2", "property": "Bader charges", "method": {"name": "r²SCAN, with Bader's analysis of the density", "program": "our DFT code", "known_error": "In our tests on over 100 crystals, our DFT code's and VASP's mean charges of an element differed by 0.01 e in the median, and by about 0.3 e at most, in perchlorates, where our DFT code's match a calculation with all the electrons."}, "notes": ["Sites are numbered by element in the order of the structure's list, and are given only where an element's atoms differ by 0.05 e or more.", "A Bader charge is not an oxidation state: in a salt it's usually smaller, and in an alloy it also counts how the atoms share the space.", "Our own script averages the atoms' charges, and gives any maximum of the density on a bond between two like atoms of a non-metal or metalloid to those atoms.", "Electrons between the atoms, as in an electride, count as an atom's unless the density has a maximum there."], "values": {"mean_charges_e": {"Nb": 1.22, "Ru": -0.65, "Ge": -0.57}, "charges_of_unlike_sites_e": {"Nb1": 1.21, "Nb2": 1.15, "Nb3": 1.3, "Ge1": -0.21, "Ge2": -0.75}, "mean_basin_volumes_Å3": {"Nb": 13.8, "Ru": 16.8, "Ge": 15.4}}, "structure": {"cell": {"a": 7.42, "b": 11.278, "c": 6.597}, "sites": [["Nb", "4b", 0.25, 0.0011, 0], ["Nb", "4b", 0.25, 0.23, 0.3498], ["Nb", "4b", 0.25, 0.6922, 0.8832], ["Ru", "4a", 0, 0, 0.3372], ["Ru", "8c", 0.0449, 0.6228, 0.2078], ["Ge", "4b", 0.25, 0.0421, 0.5876], ["Ge", "8c", 0.0051, 0.6669, 0.5822]], "relaxed_in": "r²SCAN", "starting_structure": "a calculated one from the Alexandria database"}, "ground_state": {"method": "r²SCAN", "program": "our DFT code", "energy_above_hull_meV_per_atom": 0, "magnetic_order": "none"}, "run_times": {"this_property": ["Our DFT code, r²SCAN single point with Bader charges (18 atoms, 384 k-points): 39 s on 16 vCPUs (AMD EPYC)."]}}